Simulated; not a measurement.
{"formula": "Y5PdCu4", "space_group": "P4/mmm", "property": "electric field gradients and quadrupole couplings", "method": {"name": "r²SCAN", "program": "our DFT code", "known_error": "In our tests on 74 crystals, 83 quadrupole couplings of various elements lay typically 10% from the measured ones, and within 25% four times in five, though small ones can be far off."}, "notes": ["The gradients are for atoms at rest. Vzz is the tensor's principal value of largest size. A coupling is the size of eQVzz/h, for the isotope's tabulated quadrupole moment Q (Stone, IAEA, INDC(NDS)-0833, 2021). A site's number counts its element's sites in the structure's order.", "The gradient at Pd is what is left of large parts that cancel. In our repeats of gradients over 0.3 × 10²¹ V/m² that passed our other checks, our DFT code's and VASP's sizes differed by over a quarter at 3 of 36 sites of Pd and 12 of 55 of Pt."], "caution": "Some of these results are doubtful; see the notes after them.", "structure": {"cell": {"a": 3.472, "c": 17.353}, "sites": [["Y", "1a", 0, 0, 0], ["Y", "2g", 0, 0, 0.1996], ["Y", "2g", 0, 0, 0.3988], ["Pd", "1d", 0.5, 0.5, 0.5], ["Cu", "2h", 0.5, 0.5, 0.0993], ["Cu", "2h", 0.5, 0.5, 0.2992]], "relaxed_in": "r²SCAN", "starting_structure": "a calculated one from the Alexandria database"}, "values": {"sites": {"Y1": {"Vzz_1e21_V_per_m2": 0.27, "asymmetry": 0.0}, "Y2": {"Vzz_1e21_V_per_m2": -0.24, "asymmetry": 0.0}, "Y3": {"Vzz_1e21_V_per_m2": 0.0}, "Pd": {"Vzz_1e21_V_per_m2": -1.63, "asymmetry": 0.0, "isotope": "105Pd", "quadrupole_coupling_size_MHz": 26.0, "highest_NQR_line_MHz": 7.8}, "Cu1": {"Vzz_1e21_V_per_m2": -0.2, "asymmetry": 0.0, "Vzz_axis": "along c", "isotope": "63Cu", "quadrupole_coupling_size_MHz": 1.04, "highest_NQR_line_MHz": 0.521}, "Cu2": {"Vzz_1e21_V_per_m2": 0.53, "asymmetry": 0.0, "Vzz_axis": "along c", "isotope": "63Cu", "quadrupole_coupling_size_MHz": 2.79, "highest_NQR_line_MHz": 1.4}}}, "ground_state": {"method": "r²SCAN", "program": "our DFT code", "energy_above_hull_meV_per_atom": 30, "magnetic_order": "none"}, "notes_on_the_results": {"notes": ["At Cu2, a coarser mesh of k-points changes the gradient by 5%.", "By Löwdin's projections, Cu1's d orbitals hold 9.70 electrons, and dxy + dx²−y² − (dxz + dyz)/2 − dz² is 0.00, with z along the axis of Vzz; Cu2's d orbitals hold 9.70 electrons, and dxy + dx²−y² − (dxz + dyz)/2 − dz² is 0.00, with z along the axis of Vzz. These counts move charge from anions to cations, so they compare only between sites with like neighbours, and to about 0.03 electron. A positive imbalance makes Vzz more positive, but uneven p orbitals, which aren't counted, often outweigh it.", "At Y3, Vzz is under 0.005 in size, and is counted as zero.", "At Y1, Y2 and Pd, a coarser mesh of k-points may change the gradient by up to a quarter, or by 0.04 × 10²¹ V/m² where it is small."]}, "run_times": {"this_property": ["Our DFT code, r²SCAN single point with electric field gradients (10 atoms, 1,944 k-points): 21 s on 16 vCPUs (AMD EPYC).", "Our DFT code, r²SCAN single point with electric field gradients (10 atoms, 900 k-points): 38 s on 4 vCPUs (AMD EPYC).", "Our DFT code, r²SCAN single point (10 atoms, 392 k-points): 31 s on 4 vCPUs (AMD EPYC).", "Together these used 10 vCPU-minutes."]}}